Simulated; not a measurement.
{"formula": "LiNiPO4", "space_group": "Pnma", "property": "relaxed structure and ground state", "method": {"name": "rev-vdW-DF2", "program": "VASP 6.6.1", "in_general": "The crystal is relaxed with density functional theory in VASP, a plane-wave PAW code, using rev-vdW-DF2, a nonlocal van der Waals functional, with spin. DFT starts from a learned potential's guess (PET-MAD or PET-OMat) where that lies near the starting structure, and from the starting structure too where the guess goes far. A few collinear magnetic orders are tried wherever a moment survives, and the relaxation keeps the starting symmetry unless such an order lowers it. All this is at 0 K, for perfectly ordered crystals, without zero-point energy, spin–orbit coupling or a Hubbard U. VASP gives the energies, forces and stresses, and our own optimiser moves the atoms and the cell, with the stress corrected for the finite cutoff.", "caveats": ["This functional's exchange is a GGA's, which makes a magnetic insulator's gap far too narrow, or closes it. In our test rev-vdW-DF2 gave NiCl₂ 1.0 eV, where HSE06 gave 4.2."]}, "notes": ["This functional's exchange is a GGA's, which makes a magnetic insulator's gap far too narrow, or closes it. In our test rev-vdW-DF2 gave NiCl₂ 1.0 eV, where HSE06 gave 4.2."], "values": {"volume_Å3_per_atom": 9.82, "density_g_per_cm3": 3.88, "formation_energy_eV_per_atom": -1.96, "band_gap_eV": 1.32, "least_direct_gap_eV": 1.38, "magnetic_order": "antiferromagnetic", "net_spin_moment_μB_per_formula_unit": 0.0, "largest_atomic_spin_moment_μB": 1.54}, "structure": {"cell": {"a": 10.017, "b": 5.858, "c": 4.688}, "sites": [["Li", "4a", 0, 0, 0], ["Ni", "4c", 0.2259, 0.25, 0.4866], ["P", "4c", 0.4062, 0.25, 0.9203], ["O", "4c", 0.0501, 0.25, 0.704], ["O", "4c", 0.4032, 0.25, 0.2472], ["O", "8d", 0.1664, 0.5403, 0.2769]], "relaxed_in": "rev-vdW-DF2", "starting_structure": "a measured one from the Crystallography Open Database", "before_relaxation": {"space_group": "Pnma", "cell": {"a": 10.032, "b": 5.854, "c": 4.677}, "sites": [["Li", "4a", 0, 0, 0], ["Ni", "4c", 0.2244, 0.25, 0.4825], ["P", "4c", 0.4057, 0.25, 0.9167], ["O", "4c", 0.0508, 0.25, 0.6978], ["O", "4c", 0.3992, 0.25, 0.2427], ["O", "8d", 0.1668, 0.5439, 0.2783]]}}, "measured": ["Measured at an unlisted temperature: a = 10.032 Å, b = 5.854 Å and c = 4.677 Å (Abrahams and Easson, Acta Crystallographica C, 1993; COD 2001689). The relaxed volume is 0.1% larger. In the measured cell, the relaxed fractional coordinates put every atom within 0.05 Å of its measured place."], "notes_on_the_results": {"notes": ["Relaxed LiNiPO₄: space group Pnma, 28 atoms in the primitive cell, 9.82 Å³ per atom, 3.88 g/cm³", "Neighbours: Li has 6 O (2 at 2.08, 2 at 2.12 and 2 at 2.13 Å) [LiO₆ octahedron, angles 73 to 107°]. Ni has 6 O at 2.03 to 2.13 Å [NiO₆ octahedron, angles 71 to 112°]. P has 4 O (1 at 1.53, 1 at 1.56 and 2 at 1.58 Å). O1 has 1 P at 1.56 Å, 1 Ni at 2.03 Å and 2 Li at 2.08 Å. O2 has 1 P at 1.53 Å, 1 Ni at 2.10 Å and 2 Li at 2.12 Å. O3 has 1 P at 1.58 Å, 2 Ni at 2.05 and 2.13 Å and 1 Li at 2.13 Å. The shortest Li–Li distance is 2.93 Å, Li–Ni 3.11 Å and Ni–Ni 3.78 Å.", "Formation energy: −1.960 eV per atom, from bcc Li (space group Im-3m), ferromagnetic fcc Ni (space group Fm-3m), black P (space group Cmce; measured enthalpies usually start from red P or else from white P, which lies higher) and O₂ molecules.", "Magnetism: antiferromagnetic, with no net moment. Spins are opposed in all of the Ni–Ni pairs at 3.78 Å and in none at 4.69 Å. The spins form alternating (010) layers, 2.9 Å apart. The moments within atomic spheres, whose radii are about 0.4 of each atom's shortest bond and so grow with it, are Ni ±1.54, O1 ±0.05, O2 ±0.04 μB.", "This is the lowest state found from 13 collinear starts. On the structure relaxed from parallel spins, rougher runs with fewer k-points give the states these energies in meV per Ni, by the share of Ni–Ni pairs that are opposed: this order (all at 3.78 Å, none at 4.68 Å and none at 5.48 Å), −32; half at 3.78 Å, none at 4.68 Å and none at 5.48 Å, −23; half at 3.78 Å, all at 4.68 Å and all at 5.48 Å, −23; half at 3.78 Å, none at 4.68 Å and half at 5.48 Å, −23; parallel, 0. With each relaxed and with the full k-points, this state lies 33 meV per Ni below parallel spins. The list leaves out further states, from −22 up.", "Band gap (rev-vdW-DF2): 1.32 eV, indirect, from Γ to the zone-boundary point k = (0, 0.5, 0.5). The least direct gap is 1.38 eV, at the zone-boundary point k = (0, 0.5, 0.5). Here k is in the reciprocal axes of the conventional cell."]}, "run_times": {"this_calculation": ["The learned potential PET-OMat, first guess at the structure, which DFT may not use (28 atoms): 10 s on 4 vCPUs (AMD EPYC).", "VASP, rev-vdW-DF2 single point, 19 runs: from 41 s (28 atoms, 18 k-points, light settings) to 9.8 min (28 atoms, 18 k-points, spin-polarised, light settings) on 32 vCPUs, summing to 69 min.", "The learned potential PET-OMat, finite-difference Hessian to precondition DFT's relaxation, 2 runs (28 atoms): 12 to 13 s each on 4 vCPUs (AMD EPYC).", "VASP, rev-vdW-DF2 relaxation, 2 runs (28 atoms, 16 k-points, spin-polarised, 3 steps): 4.8 to 5.2 min each on 32 vCPUs (Intel Xeon).", "VASP, rev-vdW-DF2 single point with band energies (28 atoms, 105 k-points, bands at 102 k-points, spin-polarised): 11 min on 32 vCPUs (Intel Xeon).", "Together these used 48 vCPU-hours."]}}